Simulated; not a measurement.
{"formula": "Na6CdCl8", "space_group": "Fm-3m", "property": "point defect", "of": {"defect": "interstitial Cl"}, "method": {"name": "HSE06 supercell at one k-point, with the atoms held where r²SCAN left them after a search in PBEsol, and corrected for its size", "program": "VASP 6.6.1, with our DFT code for the band gap and the permittivities, and pydefect 0.10.1 for the correction"}, "notes": ["Charges from +1 to −1 were calculated, in a supercell of 60 atoms whose images lie 11.2 Å apart. There, at one mean-value k-point, away from Γ, VASP relaxed nine defect structures with PBEsol, and then, with r²SCAN, the best at each charge that the defect held. A relaxation stops, often at its first step in the second functional, once it is predicted to gain under 4 meV more in the first or 8 meV in the second, and that gain is counted. One that runs out of steps may have up to 50 meV left. The size correction (after Kumagai and Oba) uses a static permittivity of 5.4.", "Each charge's spin was chosen at a k-point that splits degenerate levels, and in PBEsol unless another came close there, so a higher one may be the true one. Only its likeliest places were calculated, so a lower one may have been missed. Only the nearest neighbours are listed, so longer bonds may be left out.", "The remaining notes are on the crystal's structure and ground state.", "The gap of a halide in r²SCAN is typically 25 to 35% too narrow, by our tests."], "caution": "Some of these results are doubtful; see the notes after them.", "values": {"host_band_gap_eV": 5.6, "stable_charges": [1, 0, -1], "transition_levels": [{"charges": "+1/0", "above_valence_band_eV": 1.82, "below_conduction_band_eV": 3.78}, {"charges": "0/-1", "above_valence_band_eV": 2.46, "below_conduction_band_eV": 3.14}]}, "structure": {"cell": {"a": 11.217}, "sites": [["Na", "24d", 0, 0.25, 0.25], ["Cd", "4a", 0, 0, 0], ["Cl", "8c", 0.25, 0.25, 0.25], ["Cl", "24e", 0.2361, 0, 0]], "relaxed_in": "r²SCAN", "starting_structure": "a calculated one from the Materials Project"}, "ground_state": {"method": "r²SCAN", "program": "our DFT code", "energy_above_hull_meV_per_atom": 0, "magnetic_order": "none"}, "notes_on_the_results": {"notes": ["VASP then ran HSE06 on three of the defect's structures and on the perfect cell, with the atoms held. Those are the states that were stable in r²SCAN or might become so, and the hybrid hasn't tested any other charge. The valence-band top is the perfect cell's highest level, moved by r²SCAN's step from its k-point to the true top, and the gap of 5.6 eV is HSE06's by our DFT code.", "As the Fermi level rises through the gap, the defect's charge goes from +1 to 0, then −1. (+1/0) lies 1.82 eV above the valence-band top and 3.78 eV below the conduction-band bottom. (0/−1) lies 2.46 eV above the valence-band top and 3.14 eV below the conduction-band bottom.", "Counting from the valence-band top, the study from r²SCAN's energies, in the same gap, has (+1/0) at 1.73 eV; (0/−1) at 2.49 eV.", "At a charge of −1, it has 3 Na at 2.75 Å and 3 Cl at 3.03 Å. At a charge of 0, with one unpaired electron and 60% of the atoms' spin on one Cl, it has 1 Na at 2.67 Å and 2 Cl at 2.69 Å. At a charge of +1, it has 2 Cl at 2.29 Å and 1 Na at 2.66 Å.", "HSE06 often makes so wide a gap too narrow, by a few tenths of an eV or, in the widest, by over 2 eV, so levels may lie further from one edge or both than is given, and one just inside the true gap may be missed."], "on_the_method": {"known_error": "This sort of defect wasn't checked systematically, but donors' levels deeper than 0.1 eV were 0.3 eV from measured ones on average, and anion vacancies' 0.5 eV."}}, "run_times": {"this_property": ["Our DFT code, r²SCAN single point (15 atoms, 3×3×3 k-mesh): 8 s on 4 vCPUs (AMD EPYC).", "Our DFT code, HSE06 single point (15 atoms, 16 k-points): 18 s on 16 vCPUs (AMD EPYC).", "Our DFT code, r²SCAN single point with band energies (15 atoms, 4×4×4 k-mesh, bands at 4 k-points): 8 s on 4 vCPUs (AMD EPYC).", "Our DFT code, r²SCAN DFPT Γ-point phonons, permittivity and Born charges with their ground state (15 atoms, 3×3×3 k-mesh, further k-points of its own for the field's response): 25 s on 16 vCPUs (AMD EPYC).", "pydefect, finite-size charge corrections, 11 runs: 2 to 3 s each on 4 vCPUs (AMD EPYC), summing to 28 s.", "Its runs, timed or not, include those on the perfect crystal, and the semilocal search for the defect's structures."]}}